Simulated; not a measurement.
{"formula": "Sc2TiNi2", "space_group": "P4/mbm", "property": "orbital make-up of the electronic states", "method": {"name": "r²SCAN, with Löwdin's projections of the states", "program": "our DFT code", "known_error": "In our tests on 61 crystals, our DFT code and VASP agreed within 0.05 eV on a centre and 1 point on a share nine times in ten, but another choice of orbitals often changes a share by 10 to 60% of itself, and typically moves a centre by 0.1 eV, or by 0.3 for an early metal's d and 0.7 for a metal's p."}, "notes": ["Our DFT code projects the states on free atoms' orbitals, made orthogonal by Löwdin's method, and our own script averages over energy, so counts and shares are approximate.", "A shell's centre is the mean energy of the middle 80% of its filled states, over all its element's atoms, and its marks are the means around their 10% and 90% points. Its count includes its share of the bonds, so a formally empty shell has one too.", "Energies are from the Fermi level, and states are counted down to −12 eV, or −17 for Sc 3d and Ti 3d. A shell may have gaps between its marks, so its centre is a mean and needn't be a level. Weight in a distant band can pull a mark far out, and the centre too.", "Densities of states are of both spins, and are converged to about 5%, except beside narrow peaks and in dips. Those at the Fermi level are averaged over about 0.1 eV, so beside a steep edge they take in its tail.", "The rest of the states lies in shells that aren't named, such as most elements' outer s, or in no orbital, as between the atoms. Most metals' empty p shells aren't projected on, so their neighbours' counts and shares take in part of that weight.", "The d shell of Sc is wide enough to take in part of the neighbours' states, so its weight in the filled states and at the Fermi level can be too high."], "structure": {"cell": {"a": 6.257, "c": 4.259}, "sites": [["Sc", "4g", 0.1743, 0.6743, 0], ["Ti", "2b", 0, 0, 0.5], ["Ni", "4h", 0.3681, 0.8681, 0.5]], "relaxed_in": "r²SCAN", "starting_structure": "a calculated one from the Alexandria database"}, "values": {"filled_shells": {"Sc 3d": {"electrons_per_atom": 1.8, "centre_eV": -1.68, "lower_mark_eV": -3.5, "upper_mark_eV": -0.2}, "Ti 3d": {"electrons_per_atom": 3.0, "centre_eV": -1.63, "lower_mark_eV": -3.3, "upper_mark_eV": -0.2}, "Ni 3d": {"electrons_per_atom": 8.8, "centre_eV": -2.34, "lower_mark_eV": -3.1, "upper_mark_eV": -1.3}}, "states_at_the_fermi_level_per_eV_per_atom": 0.99, "mean_states_per_eV_per_atom_in_ranges_from_the_fermi_level": {"−1.5 to 0 eV": 0.83, "−0.3 to 0 eV": 1.19, "0 to 0.3 eV": 0.85, "0 to 1.5 eV": 1.15}, "shares_at_the_fermi_level_percent": {"Sc 3d": 41, "Ti 3d": 24, "Ni 3d": 16, "the rest": 19}, "states_at_the_fermi_level_per_eV_per_atom_of_its_element": {"Sc 3d": 1.03, "Ti 3d": 1.17, "Ni 3d": 0.41}}, "ground_state": {"method": "r²SCAN", "program": "our DFT code", "energy_above_hull_meV_per_atom": 76, "magnetic_order": "none"}, "notes_on_the_results": {"notes": ["Within 1.5 eV of the Fermi level the density of states, per eV and atom and averaged over about 0.1 eV, is highest (1.60) at +1.05 eV. Within 1.5 eV of the Fermi level it is lowest (0.45) at −0.90 eV."]}, "run_times": {"this_property": ["Our DFT code, r²SCAN single point with density of states (10 atoms, 288 k-points, 1,936-point k-mesh for the density of states): 21 s on 16 vCPUs (AMD EPYC)."]}}